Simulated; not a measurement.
{"formula": "ZnAl2GeN4", "space_group": "I-42m", "property": "elastic stiffness", "method": {"name": "r²SCAN, from the stresses under strains of about 1% with the atoms relaxed, at 0 K", "program": "dft", "known_error": "In our tests of r²SCAN on semiconductors and insulators without moments, the bulk modulus was typically 6% from the measured one (167 crystals), and the shear modulus 4%, mostly too high (57)."}, "notes": ["The constants are the independent ones, in Voigt's notation, with x along a and y in the plane of a and b.", "The first three moduli are a polycrystal's, as Hill's means of Reuss's and Voigt's bounds, and they give the sound speeds and the Debye temperature. The hydrostatic bulk modulus is a single crystal's, in the limit of zero pressure. The minimum conductivity is Cahill's estimate of what vibrations alone would carry in the same solid fully disordered, at high temperature, and isn't the crystal's.", "An elastically stable crystal can still have unstable vibrations.", "The remaining notes are on the crystal's structure and ground state.", "The gap in r²SCAN is typically 20 to 30% too narrow, by our tests."], "structure": {"cell": {"a": 4.461, "c": 8.725}, "sites": [["Zn", "2a", 0, 0, 0], ["Al", "4d", 0, 0.5, 0.25], ["Ge", "2b", 0, 0, 0.5], ["N", "8i", 0.2334, 0.2334, 0.3693]], "relaxed_in": "r²SCAN", "starting_structure": "a calculated one from the Alexandria database"}, "values": {"bulk_modulus_GPa": 200, "shear_modulus_GPa": 117, "young_modulus_GPa": 294, "poisson_ratio": 0.26, "elastically_stable": true, "elastic_constants_GPa": {"C11": 293, "C12": 151, "C13": 157, "C33": 284, "C44": 169, "C66": 168}, "density_g_per_cm3": 4.74, "hydrostatic_bulk_modulus_GPa": 200, "bulk_modulus_bounds_GPa": [200, 200], "shear_modulus_bounds_GPa": [106, 128], "universal_anisotropy_index": 1.1, "bulk_over_shear_modulus": 1.71, "young_moduli_along_x_y_z_GPa": [187, 187, 174], "linear_compressibilities_along_x_y_z_per_TPa": [1.66, 1.66, 1.69], "longitudinal_sound_speed_km_per_s": 8.66, "transverse_sound_speed_km_per_s": 4.97, "mean_sound_speed_km_per_s": 5.52, "debye_temperature_K": 742, "minimum_lattice_thermal_conductivity_W_per_m_K": 2.1}, "ground_state": {"method": "r²SCAN", "program": "dft", "energy_above_hull_meV_per_atom": 9, "magnetic_order": "none"}, "run_times": {"this_property": ["r²SCAN relaxation in a fixed cell for the elastic constants, 4 runs (8 atoms, 200 k-points): from 19 s to 23 s (both of those: 4 steps) on 4 vCPUs (AMD EPYC), summing to 84 s."]}}